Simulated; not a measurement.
{"formula": "RbLaSeS", "space_group": "R3m", "property": "electric field gradients and quadrupole couplings", "method": {"name": "r²SCAN+rVV10", "program": "dft", "known_error": "In our tests on 74 crystals, 83 quadrupole couplings of various elements lay typically 10% from the measured ones, and within 25% four times in five, though small ones can be far off."}, "notes": ["The gradients are for atoms at rest. Vzz is the tensor's principal value of largest size. A coupling is the size of eQVzz/h, for the isotope's tabulated quadrupole moment Q (Stone, IAEA, INDC(NDS)-0833, 2021).", "The remaining notes are on the crystal's structure and ground state.", "The gap in r²SCAN+rVV10 is typically 20 to 30% too narrow, by our tests."], "structure": {"cell": {"a": 4.366, "c": 23.225}, "sites": [["Rb", "3a", 0, 0, 0], ["La", "3a", 0, 0, 0.495], ["Se", "3a", 0, 0, 0.2333], ["S", "3a", 0, 0, 0.7647]], "relaxed_in": "r²SCAN+rVV10", "starting_structure": "a calculated one from the Open Quantum Materials Database"}, "values": {"sites": {"Rb": {"Vzz_1e21_V_per_m2": -4.1, "asymmetry": 0.0, "isotope": "87Rb", "quadrupole_coupling_size_MHz": 13.2, "highest_NQR_line_MHz": 6.62}, "La": {"Vzz_1e21_V_per_m2": 5.51, "asymmetry": 0.0, "Vzz_axis": "along c", "isotope": "139La", "quadrupole_coupling_size_MHz": 27.5, "highest_NQR_line_MHz": 5.88}, "Se": {"Vzz_1e21_V_per_m2": 0.97, "asymmetry": 0.0}, "S": {"Vzz_1e21_V_per_m2": 0.157, "asymmetry": 0.0, "isotope": "33S", "quadrupole_coupling_size_MHz": 0.263, "highest_NQR_line_MHz": 0.131}}}, "ground_state": {"method": "r²SCAN+rVV10", "program": "dft", "energy_above_hull_meV_per_atom": 4, "magnetic_order": "none"}, "run_times": {"this_property": ["r²SCAN+rVV10 single point with electric field gradients (4 atoms, 338 k-points): 17 s on 4 vCPUs (Intel Xeon)."]}}